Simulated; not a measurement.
{"formula": "SrCaNF", "space_group": "R3m", "property": "point defect", "of": {"defect": "F vacancy"}, "method": {"name": "DD-RSH-CAM supercell at one k-point, with the atoms held where r²SCAN left them after a search in PBEsol, and corrected for its size", "program": "VASP 6.6.1, with our DFT code for the band gap and the permittivities, and pydefect 0.10.1 for the correction", "known_error": "Seven anion vacancies' levels were 0.2 eV from measured ones on average."}, "notes": ["Charges from +1 to −1 were calculated, in a supercell of 48 atoms whose images lie 9.6 Å apart. There, at one mean-value k-point, away from Γ, VASP relaxed five defect structures with PBEsol, and then, with r²SCAN, the best at each charge that the defect held. A relaxation stops, often at its first step in the second functional, once it is predicted to gain under 4 meV more in the first or 8 meV in the second, and that gain is counted. One that runs out of steps may have up to 50 meV left. The size correction (after Kumagai and Oba) uses a static permittivity of 12 to 22 by axis.", "In our tests on seven alkali halides, DD-RSH-CAM's gap was within 0.45 eV of the measured one in five, and 0.8 and 1.3 eV too wide in the two fluorides. So this gap may be too wide, and levels may lie nearer one edge or both than is given.", "The remaining notes are on the crystal's structure and ground state.", "The gap in r²SCAN is typically 20 to 30% too narrow, by our tests."], "caution": "Some of these results are doubtful; see the notes after them.", "values": {"host_band_gap_eV": 3.71, "stable_charges": null, "transition_levels": [{"charges": "+1/0", "above_valence_band_eV": 1.64, "below_conduction_band_eV": 2.08}, {"charges": "0/-1", "above_valence_band_eV": 2.71, "below_conduction_band_eV": 1.0}]}, "structure": {"cell": {"a": 3.644, "c": 17.791}, "sites": [["Sr", "3a", 0, 0, 0], ["Ca", "3a", 0, 0, 0.4805], ["N", "3a", 0, 0, 0.7462], ["F", "3a", 0, 0, 0.2378]], "relaxed_in": "r²SCAN", "starting_structure": "a calculated one from the Open Quantum Materials Database"}, "ground_state": {"method": "r²SCAN", "program": "our DFT code", "energy_above_hull_meV_per_atom": 21, "magnetic_order": "none"}, "notes_on_the_results": {"notes": ["VASP then ran DD-RSH-CAM on three of the defect's structures and on the perfect cell, with the atoms held. Those are the states that were stable in r²SCAN or might become so, and the hybrid hasn't tested any other charge. The valence-band top is the perfect cell's highest level, moved by r²SCAN's step from its k-point to the true top, and the gap of 3.7 eV is DD-RSH-CAM's by our DFT code. DD-RSH-CAM's share of exact exchange falls from 100% at short range to 24% at long range, which is the inverse of the crystal's electronic permittivity, and is half way between at 0.4 Å.", "The study in r²SCAN has these doubts. A separate search, for the crystal's doping limits, found this defect lower, with a formation energy at the valence-band top of −1.35 eV at a charge of +2. So which charges are stable isn't settled, nor is any level or energy that this undercuts. The hybrid ran only on its structures, so a level beside a charge of +2 isn't settled here either.", "As the Fermi level rises through the gap, the defect's charge seems to go from +1 to 0, then −1. (+1/0) lies 1.64 eV above the valence-band top and 2.08 eV below the conduction-band bottom. (0/−1) lies 2.71 eV above the valence-band top and 1.00 eV below the conduction-band bottom.", "Counting from the valence-band top, the study from r²SCAN's energies, in HSE06's gap of 2.9 eV, has (+1/0) at 1.25 eV; (0/−1) at 2.32 eV. That puts (+1/0) 1.60 eV and (0/−1) 0.53 eV below HSE06's conduction-band bottom.", "At a charge of +1, its 3 nearest Ca (at first 2.65 Å away) move about 0.1 Å outwards, and its 3 nearest Sr (at first 2.70 Å away) move about 0.05 Å outwards. At a charge of 0, with one unpaired electron, its 3 nearest Ca (at first 2.65 Å away) move about 0.05 Å outwards, and its 3 nearest Sr (at first 2.70 Å away) move about 0.05 Å outwards. At a charge of −1, its 3 nearest Ca (at first 2.65 Å away) move by under 0.05 Å on average, and its 3 nearest Sr (at first 2.70 Å away) move by under 0.05 Å on average."]}, "run_times": {"this_property": ["Our DFT code, r²SCAN DFPT permittivity and Born charges with their ground state (4 atoms, 242 k-points, further k-points of its own for the field's response): 25 s on 4 vCPUs (Intel Xeon).", "Our DFT code, RPA@r²SCAN dielectric matrix at one q-point with its ground state (4 atoms, 16 k-points, 612 empty bands, 150 eV screening cutoff): 19 s on 4 vCPUs (Intel Xeon).", "Our DFT code, DD-RSH-CAM single point (4 atoms, 196 k-points): 19 s on 16 vCPUs (Intel Xeon).", "Our DFT code, DD-RSH-CAM's screened stand-in single point with band energies (4 atoms, 196 k-points, bands at 2 k-points): 31 s on 16 vCPUs (Intel Xeon).", "Our DFT code, r²SCAN single point (4 atoms, 196 k-points): 6 s on 4 vCPUs (Intel Xeon).", "Our DFT code, HSE06 single point with band energies (4 atoms, 196 k-points, bands at 2 k-points): 16 s on 16 vCPUs (AMD EPYC).", "Our DFT code, r²SCAN single point with band energies (4 atoms, 256 k-points, bands at 4 k-points): 6 s on 4 vCPUs (Intel Xeon).", "Our DFT code, r²SCAN DFPT Γ-point phonons, permittivity and Born charges with their ground state (4 atoms, 242 k-points, further k-points of its own for the field's response): 27 s on 4 vCPUs (Intel Xeon).", "pydefect, finite-size charge corrections, 7 runs: 1 to 2 s each on 4 vCPUs, summing to 9 s.", "Its runs, timed or not, include those on the perfect crystal, and the semilocal search for the defect's structures."]}}